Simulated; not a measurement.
{"formula": "Sr2LuIrO6", "space_group": "P2_1/c", "property": "relaxed structure and formation energy", "method": {"name": "r²SCAN", "program": "our DFT code", "known_error": "On oxides and halides in our tests, it missed measured formation enthalpies by 0.07 eV per atom and volumes by 1% on average. Its competing phases and elements may have used any of our builds. Put on one zero, their energies agreed within 0.13 meV per atom in nine of ten, but about one magnetic run in fifty ended in another state."}, "notes": ["A learned potential took the relaxation's first steps, and DFT finished it. No distortion of lower symmetry was looked for, except any that an order of spins or orbitals brings, so the crystal may be unstable against one.", "The values with spin–orbit coupling rest on a further run, with no atom moved and the spins started along c. All the others leave it out. In our tests on six compounds, our DFT code and VASP differed by 0.01 eV per atom on average in the coupling's effect on the formation energy.", "The hull is built from a list of measured and predicted phases of these elements, in the same method. Most of those were relaxed by a learned potential and then loosely by DFT, which in a few left the potential's cell as it was.", "In our tests the cohesive energies of 22 transition metals missed by 0.4 eV per atom on average, and a compound carries its elements' errors in proportion.", "The states at the Fermi level are averaged over about 0.1 eV.", "A label such as O1 counts that element's sites, in the structure's order.", "The formation energy is relative to fcc Sr (ferromagnetic in r²SCAN, unlike the real metal; the moments lower that metal by about 8 meV per Sr atom), hcp Lu (ferromagnetic in r²SCAN, unlike the real metal; the moments lower that metal by about 25 meV per Lu atom), fcc Ir and O₂ molecules.", "Our list of phases has no other structure of this formula, so none was compared.", "Without a U, r²SCAN can turn an insulating oxide or halide with moments into a metal.", "The magnetic orders were compared without spin–orbit coupling, which is strong on Ir, and can change which is lowest.", "r²SCAN can give a metal moments that are too large, or that the real one lacks, and can choose the wrong order."], "caution": "Some of these results are doubtful; see the notes after them.", "structure": {"cell": {"a": 5.744, "b": 5.744, "c": 9.919, "beta": 125.1}, "sites": [["Sr", "4e", 0.2566, 0.0278, 0.7511], ["Lu", "2a", 0, 0, 0], ["Ir", "2d", 0.5, 0, 0.5], ["O", "4e", 0.1993, 0.0107, 0.2626], ["O", "4e", 0.2641, 0.7068, 0.0327], ["O", "4e", 0.3287, 0.2301, 0.0338]], "relaxed_in": "r²SCAN", "before_relaxation": {"source": "a calculated one from the Materials Project", "space_group": "P2_1/c", "cell": {"a": 5.779, "b": 5.795, "c": 10.007, "beta": 125.07}, "sites": [["Sr", "4e", 0.255, 0.0264, 0.7503], ["Lu", "2a", 0, 0, 0], ["Ir", "2d", 0.5, 0, 0.5], ["O", "4e", 0.2006, 0.0126, 0.261], ["O", "4e", 0.2605, 0.7078, 0.0309], ["O", "4e", 0.327, 0.229, 0.0333]]}}, "values": {"formation_energy_eV_per_atom": -2.617, "energy_above_hull_meV_per_atom": 0, "cohesive_energy_eV_per_atom": 5.83, "band_gap_eV": 0.0, "states_at_fermi_level_per_eV_per_atom": 0.32, "unenhanced_sommerfeld_coefficient_mJ_per_K2_per_mol_of_atoms": 0.75, "density_g_per_cm3": 7.92, "volume_Å3_per_atom": 13.39, "magnetic_order": "ferromagnetic", "kind_of_order_is_decided_in_this_method": true, "net_moment_μB_per_formula_unit": 2.0, "formation_energy_with_spin_orbit_eV_per_atom": -2.634, "band_gap_with_spin_orbit_eV": 0.0, "states_at_fermi_level_with_spin_orbit_per_eV_per_atom": 0.24, "dimensions_of_bonding": 3, "is_polar": false, "nearest_neighbours_Å": {"Ir–O": 1.96, "Lu–O": 2.16, "Sr–O": 2.55}, "neighbours": {"Sr": "10 O at 2.55 to 3.21 Å [2 more O at 3.33 to 3.36 Å]", "Lu": "6 O (4 at 2.16 and 2 at 2.17 Å) [LuO₆ octahedron]", "Ir": "6 O (4 at 1.96 and 2 at 1.97 Å) [IrO₆ octahedron]", "O1": "1 Ir at 1.96 Å, 1 Lu at 2.16 Å and 4 Sr (2 at 2.55 to 2.68 and 2 at 3.12 to 3.21 Å)", "O2": "1 Ir at 1.96 Å, 1 Lu at 2.16 Å and 3 Sr (1 at 2.57, 1 at 2.78 and 1 at 2.87 Å)", "O3": "1 Ir at 1.97 Å, 1 Lu at 2.17 Å and 3 Sr (1 at 2.56, 1 at 2.79 and 1 at 2.84 Å)"}, "shortest_distances_of_other_pairs_Å": {"Sr–Ir": 3.38, "Sr–Lu": 3.39}, "lowest_mixture_of_other_formulas": [{"formula": "Sr5Ir3O12", "space_group": "P-62m", "share_of_atoms": 0.5, "formation_energy_eV_per_atom": -2.079, "structure_is_by_analogy": true}, {"formula": "Lu2O3", "space_group": "Ia-3", "share_of_atoms": 0.25, "formation_energy_eV_per_atom": -3.86, "structure_is_from": "the Materials Project"}, {"formula": "Sr3IrO6", "space_group": "P1", "share_of_atoms": 0.25, "formation_energy_eV_per_atom": -2.306, "structure_is_by_analogy": true}], "energy_above_that_mixture_meV_per_atom": -36}, "notes_on_the_results": {"notes": ["Through its 10 O, Sr shares faces with 2 Sr, 2 Lu and 2 Ir, edges with 4 Sr, 2 Lu and 2 Ir, and corners with 8 Sr. Through its 6 O, Lu shares faces with 4 Sr, edges with 4 Sr, and corners with 6 Ir. Through its 6 O, Ir shares faces with 4 Sr, edges with 4 Sr, and corners with 6 Lu.", "The relaxed crystal is itself among the listed phases, one from the Materials Project, and the Materials Project or the COD lists a sample in its space group.", "The gap depends on the magnetic order: on the k-points of the final runs in r²SCAN, an order with opposed spins at +18.1 meV per Ir has a gap of about 0.3 eV, where the given order has none.", "By the formula's charges, its Ir has four 5d electrons, and in an octahedron spin–orbit coupling usually leaves such an ion with no moment (J = 0). So the real crystal may well have no moments on Ir, and no order of them. In our tests K₂OsBr₆ and Ba₂YIrO₆ kept their moments even with the coupling, though both are really non-magnetic (Warzanowski et al., doi:10.1103/PhysRevB.108.125120, 2023; and Hammerath et al., arXiv:1707.06027, 2017)."]}, "run_times": {"relaxation_and_ground_state": ["Our DFT code, r²SCAN single point, 2 runs (20 atoms): 13 s (36 k-points, spin-polarised) and 18 s (96 k-points, light settings) on 4 vCPUs (AMD EPYC).", "Our DFT code, r²SCAN single point, 19 runs (spin-polarised): from 11 s (20 atoms, 96 k-points, light settings) to 6.4 min (80 atoms, 144 k-points) on 16 vCPUs, summing to 28 min.", "Our DFT code, r²SCAN relaxation, 6 runs (spin-polarised): from 30 s (20 atoms, 150 k-points, 4 steps) to 5.0 min (80 atoms, 40 k-points, 10 steps) on 16 vCPUs (AMD EPYC), summing to 16 min.", "Our DFT code, r²SCAN single point with band energies, 2 runs (20 atoms, 576 k-points, spin-polarised): 59 s (bands at 10 k-points) and 1.8 min (bands at 226 k-points) on 16 vCPUs (AMD EPYC).", "Our DFT code, r²SCAN single point with density of states (20 atoms, 64 k-points, 512-point k-mesh for the density of states, spin-polarised): 30 s on 16 vCPUs (AMD EPYC).", "Our DFT code, r²SCAN+SOC single point with density of states (20 atoms, 64 k-points, 512-point k-mesh for the density of states): 6.2 min on 16 vCPUs (AMD EPYC).", "Together these used 14 vCPU-hours."]}}